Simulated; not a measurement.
{"formula": "Ti2NbP", "space_group": "Cmcm", "property": "surface energy and work function", "of": {"face": "(1 0 0)", "termination": "Ti2NbP, with Ti2NbP at 1.72 Å beneath it as cut"}, "method": {"name": "r²SCAN on a slab", "program": "dft", "known_error": "In our r²SCAN tests, work functions were 0.2 eV too low on average and up to 0.7 (37 faces of 16 crystals), and five elements' mean surface energies within 21% of measurement; compounds' are untested."}, "notes": ["The surface stress is rough: in our test on one face of a metal, it went from 0.8 to 1.9 N/m with the mesh and the thickness.", "The cut breaks 22.1 Ti–Nb (2.95 to 2.97 Å), 16.6 Ti–Ti (2.80 to 3.43 Å), 11.0 Ti–P (2.49 Å), 5.5 Nb–Nb (3.43 Å) and 5.5 Nb–P (2.64 Å) bonds per nm², for the two new faces together.", "The slab is bare and stoichiometric. A learned potential (PET-OMat) chose its cut and starting positions, from which r²SCAN relaxed it. A reconstruction may have been missed, and no other thickness was tried."], "structure": {"cell": {"a": 3.434, "b": 9.461, "c": 7.663}, "sites": [["Ti", "8f", 0, 0.1396, 0.0468], ["Nb", "4c", 0, 0.4471, 0.25], ["P", "4c", 0, 0.7352, 0.25]], "relaxed_in": "r²SCAN", "starting_structure": "a guess, made by putting other elements into another crystal's structure, and relaxing or resizing it with learned potentials", "slab": {"atoms": 56, "thickness_A": 12.0, "surface_cell": {"a": 7.66, "b": 9.46, "gamma": 90.0}}}, "values": {"surface_energy_J_per_m2": 2.44, "work_function_eV": 3.46, "tensile_surface_stress_averaged_over_directions_N_per_m": 2.4, "outer_atoms_move_out_from_slab_middle_A": {"Ti": -0.01, "P": 0.09, "Nb": -0.25}}, "ground_state": {"method": "r²SCAN", "program": "dft", "energy_above_hull_meV_per_atom": 0, "magnetic_order": "none"}, "run_times": {"this_property": ["The learned potential PET-OMat, first guess at the structure, which DFT may not use (8 atoms): 8 s on 4 vCPUs (Intel Xeon).", "The learned potential PET-OMat, screening and relaxations of candidate slabs, 3 runs (at most 112 atoms): from 31 s (1 face) to 2.4 min (13 faces) on 16 vCPUs, summing to 3.5 min.", "r²SCAN relaxation in a fixed cell, 4 runs (cell with vacuum): from 49 s (16 atoms, 121 k-points, 6 steps) to 3.4 min (32 atoms, 44 k-points, 8 steps) on 16 vCPUs (Intel Xeon), summing to 6.2 min.", "r²SCAN single point, 8 runs: from 21 s (8 atoms, 2,304 k-points) to 2.9 min (32 atoms, 96 k-points, cell with vacuum) on 16 vCPUs (Intel Xeon), summing to 8.7 min.", "Together these used 4.9 vCPU-hours.", "These runs were for 4 cuts of its faces together."]}}